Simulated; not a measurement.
{"formula": "ScTi4N5", "space_group": "Immm", "property": "surface energy and work function", "of": {"face": "(0 1 1)", "termination": "half a plane of N, with Ti at 0.42 Å, N at 0.82 Å, Ti at 1.23 Å, N at 1.63 Å and Sc at 2.06 Å beneath it as cut"}, "method": {"name": "r²SCAN on a slab", "program": "dft", "known_error": "In our r²SCAN tests, work functions were 0.2 eV too low on average and up to 0.7 (37 faces of 16 crystals), and five elements' mean surface energies within 21% of measurement; compounds' are untested."}, "notes": ["The surface stress is rough: in our test on one face of a metal, it went from 0.8 to 1.9 N/m with the mesh and the thickness.", "The cut leaves half of one plane on each side, and a face that ends in a whole plane can have very different values.", "The cut breaks 29.4 Ti–Ti (2.99 to 3.10 Å), 25.2 Ti–N (2.14 to 2.17 Å), 16.8 Sc–Ti (3.05 Å) and 4.2 Sc–N (2.14 Å) bonds per nm², for the two new faces together.", "The slab is bare and stoichiometric. A learned potential (PET-OMat) chose its cut and starting positions, from which r²SCAN relaxed it. A reconstruction may have been missed, and no other thickness was tried."], "structure": {"cell": {"a": 3.025, "b": 4.285, "c": 15.128}, "sites": [["Sc", "2a", 0, 0, 0], ["Ti", "4i", 0, 0, 0.2028], ["Ti", "4i", 0, 0, 0.3975], ["N", "2d", 0.5, 0, 0.5], ["N", "4j", 0.5, 0, 0.1044], ["N", "4j", 0.5, 0, 0.3001]], "relaxed_in": "r²SCAN", "starting_structure": "a calculated one from the Alexandria database", "slab": {"atoms": 60, "thickness_A": 12.4, "surface_cell": {"a": 6.05, "b": 8.01, "gamma": 79.1}}}, "values": {"surface_energy_J_per_m2": 1.91, "work_function_eV": 3.55, "tensile_surface_stress_averaged_over_directions_N_per_m": 0.4, "outer_atoms_move_out_from_slab_middle_A": {"N": 0.01}}, "ground_state": {"method": "r²SCAN", "program": "dft", "energy_above_hull_meV_per_atom": 13, "magnetic_order": "none"}, "notes_on_the_results": {"notes": ["Another cut of this face gives 2.2 J/m², as the mean of its two sides.", "Another cut of this face gives 2.12 J/m²."]}, "run_times": {"this_property": ["The learned potential PET-OMat, first guess at the structure, which DFT may not use (10 atoms): 7 s on 4 vCPUs (Intel Xeon).", "The learned potential PET-OMat, screening and relaxations of candidate slabs, 3 runs (at most 112 atoms): from 31 s (1 face) to 1.8 min (14 faces) on 16 vCPUs (Intel Xeon), summing to 3.0 min.", "r²SCAN relaxation in a fixed cell (50 atoms, 36 k-points, cell with vacuum, 6 steps): 1.8 min on 4 vCPUs (Intel Xeon 6975P-C).", "r²SCAN single point (50 atoms, 72 k-points, cell with vacuum): 4 s on one H100 GPU.", "r²SCAN single point (10 atoms, 2,232 k-points): 84 s on 4 vCPUs (Intel Xeon Platinum 8488C).", "r²SCAN relaxation in a fixed cell, 4 runs (cell with vacuum, 5 steps): from 23 s (40 atoms, 54 k-points) to 68 s (60 atoms, 30 k-points) on 16 vCPUs (AMD EPYC), summing to 3.6 min.", "r²SCAN single point, 7 runs: from 23 s (40 atoms, 117 k-points, cell with vacuum) to 1.7 min (60 atoms, 63 k-points, cell with vacuum) on 16 vCPUs (AMD EPYC), summing to 6.2 min.", "Together these used 3.6 vCPU-hours and 4 s of an H100.", "These runs were for 5 cuts of its faces together."]}}